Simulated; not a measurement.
{"formula": "CsMoF5", "space_group": "C2/c", "property": "orbital make-up of the electronic states", "method": {"name": "r²SCAN+U (U = 2.7 eV on Mo), with Löwdin's projections of the states", "program": "our DFT code", "known_error": "In our tests on eleven compounds of Cr to Ni, VASP's U, which acts on other orbitals than our DFT code's, gave the d states 1 to 9 points more of the valence edge, in one made the lowest empty state another band's, and moved the d states' centre up by up to 0.4 eV and the anion's p down by up to 0.6 in the five where those were compared, while another choice of orbitals often changes a share by 10 to 60% of itself."}, "notes": ["Our DFT code projects the states on free atoms' orbitals, made orthogonal by Löwdin's method, and our own script averages over energy, so counts and shares are approximate.", "A shell's centre is the mean energy of the middle 80% of its filled states, over all its element's atoms, and its marks are the means around their 10% and 90% points. Its count includes its share of the bonds, so a formally empty shell has one too.", "What a shell has below the lowest energy that is counted, as in the 2s bands of N, O and F, is left out, so its count can be short.", "Energies are from the valence-band top, and states are counted down to −12 eV, or −17 for Cs 5p. A shell may have gaps between its marks, so its centre is a mean and needn't be a level. Weight in a distant band can pull a mark far out, and the centre too.", "The U lowers the filled states of the shell that it acts on and raises the empty ones, so these figures depend on its size.", "The shares of the highest filled and the lowest empty state are means over any states that are degenerate with them. Those within 0.3 eV can differ, since a flatter band nearby can outweigh that state.", "The rest of the states lies in shells that aren't named, such as most elements' outer s, or in no orbital, as between the atoms. Most metals' empty p shells aren't projected on, so their neighbours' counts and shares take in part of that weight.", "The empty d shell of Cs isn't projected on, so the other atoms' shares take in part of that weight.", "These states are calculated without spin–orbit coupling, which would split Cs 5p.", "The remaining notes are on the crystal's structure and ground state.", "The gap in r²SCAN+U may be too narrow, but a U on Mo or W can also open a gap in a crystal that is really a metal.", "r²SCAN+U can choose the wrong magnetic order, or give one to a crystal that really has none."], "caution": "The crystal's structure or ground state is in some doubt; see the notes after the results.", "structure": {"cell": {"a": 8.243, "b": 8.178, "c": 8.016, "beta": 92.55}, "sites": [["Cs", "4e", 0, 0.4619, 0.25], ["Mo", "4a", 0, 0, 0], ["F", "4e", 0, 0.0639, 0.25], ["F", "8f", -0.0545, 0.2232, 0.9457], ["F", "8f", 0.2276, -0.0524, 0.4965]], "relaxed_in": "r²SCAN+U (U = 2.7 eV on Mo)", "starting_structure": "a calculated one from the Alexandria database"}, "values": {"filled_shells": {"Cs 5p": {"electrons_per_atom": 6.0, "centre_eV": -6.09, "lower_mark_eV": -6.6, "upper_mark_eV": -4.6}, "Mo 4d": {"electrons_per_atom": 3.4, "centre_eV": -3.58, "lower_mark_eV": -6.3, "upper_mark_eV": 0.0}, "F 2p": {"electrons_per_atom": 5.6, "centre_eV": -3.91, "lower_mark_eV": -5.9, "upper_mark_eV": -2.8}}, "shares_within_0.3_eV_of_the_valence_band_top_percent": {"Mo 4d": 58, "F 2p": 39, "the rest": 3}, "shares_within_0.3_eV_of_the_conduction_band_bottom_percent": {"Mo 4d": 71, "F 2p": 24, "the rest": 5}, "shares_of_the_highest_filled_state_percent": {"Mo 4d": 57, "F 2p": 40, "the rest": 3}, "shares_of_the_lowest_empty_state_percent": {"Mo 4d": 70, "F 2p": 23, "the rest": 7}}, "ground_state": {"method": "r²SCAN+U", "program": "our DFT code", "energy_above_hull_meV_per_atom": 0, "magnetic_order": "antiferromagnetic"}, "notes_on_the_results": {"notes": ["The highest energy at which Cs 5p holds most of the states is −6.06 eV, with no empty range between that and the next filled states.", "The remaining notes are on the crystal's structure and ground state.", "The crystal's relaxation moved far from the starting structure.", "The electrons with a U may settle in several states, and this is the lowest that a search found in this cell."]}, "run_times": {"this_property": ["Our DFT code, r²SCAN+U single point with density of states (14 atoms, 75 k-points, 700-point k-mesh for the density of states, spin-polarised): 1.8 min on 16 vCPUs (Intel Xeon)."]}}